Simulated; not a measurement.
{"formula": "HfTiMn", "space_group": "Amm2", "property": "Bader charges", "method": {"name": "r²SCAN, with Bader's analysis of the density", "program": "our DFT code", "known_error": "In our tests on over 100 crystals, our DFT code's and VASP's mean charges of an element differed by 0.01 e in the median, and by about 0.3 e at most, in perchlorates, where our DFT code's match a calculation with all the electrons."}, "notes": ["Sites are numbered by element in the order of the structure's list, and are given only where an element's atoms differ by 0.05 e or more.", "A Bader charge is not an oxidation state: in a salt it's usually smaller, and in an alloy it also counts how the atoms share the space.", "Our own script averages the atoms' charges, and gives any maximum of the density on a bond between two like atoms of a non-metal or metalloid to those atoms.", "Electrons between the atoms, as in an electride, count as an atom's unless the density has a maximum there.", "The values leave out spin–orbit coupling.", "The remaining notes are on the crystal's structure and ground state.", "r²SCAN can give a metal moments that are too large, or that the real one lacks, and can choose the wrong order.", "r²SCAN's large moments on Mn made several metals' volumes over 5% too large in our tests."], "values": {"mean_charges_e": {"Hf": 0.78, "Ti": 0.35, "Mn": -1.13}, "charges_of_unlike_sites_e": {"Hf1": 0.72, "Hf2": 0.84, "Ti1": 0.49, "Ti2": 0.21, "Mn1": -1.76, "Mn2": -0.88, "Mn3": -0.95}, "mean_basin_volumes_Å3": {"Hf": 18.4, "Ti": 14.7, "Mn": 19.2}}, "structure": {"cell": {"a": 8.646, "b": 5.36, "c": 9.044}, "sites": [["Hf", "4c", 0.1933, 0, 0], ["Hf", "4c", 0.3217, 0, 0.3295], ["Ti", "4c", 0.2566, 0, 0.6538], ["Ti", "4d", 0, 0.2425, 0.2569], ["Mn", "2a", 0, 0, 0.5021], ["Mn", "2b", 0.5, 0, 0.8352], ["Mn", "4e", 0.5, 0.2421, 0.0735]], "relaxed_in": "r²SCAN", "starting_structure": "a calculated one from the Alexandria database"}, "ground_state": {"method": "r²SCAN", "program": "our DFT code", "energy_above_hull_meV_per_atom": 38, "magnetic_order": "ferrimagnetic"}, "run_times": {"this_property": ["Our DFT code, r²SCAN single point with Bader charges (12 atoms, 500 k-points, spin-polarised): 3.0 min on 16 vCPUs (Intel Xeon)."]}}